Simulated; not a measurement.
{"formula": "Sc2HfTiN4", "space_group": "P2/m", "property": "Bader charges", "method": {"name": "r²SCAN, with Bader's analysis of the density", "program": "our DFT code", "known_error": "In our tests on over 100 crystals, our DFT code's and VASP's mean charges of an element differed by 0.01 e in the median, and by about 0.3 e at most, in perchlorates, where our DFT code's match a calculation with all the electrons."}, "notes": ["A Bader charge is not an oxidation state: in a salt it's usually smaller, and in an alloy it also counts how the atoms share the space.", "Our own script averages the atoms' charges, and gives any maximum of the density on a bond between two like atoms of a non-metal or metalloid to those atoms.", "Electrons between the atoms, as in an electride, count as an atom's unless the density has a maximum there.", "The values leave out spin–orbit coupling."], "structure": {"cell": {"a": 5.417, "b": 3.136, "c": 5.452, "beta": 109.38}, "sites": [["Sc", "1a", 0, 0, 0], ["Sc", "1e", 0.5, 0.5, 0], ["Hf", "1f", 0, 0.5, 0.5], ["Ti", "1g", 0.5, 0, 0.5], ["N", "2m", 0.2515, 0, 0.7433], ["N", "2n", 0.2571, 0.5, 0.2597]], "relaxed_in": "r²SCAN", "starting_structure": "a calculated one from the Alexandria database"}, "values": {"mean_charges_e": {"Sc": 1.79, "Hf": 2.21, "Ti": 1.86, "N": -1.91}, "mean_basin_volumes_Å3": {"Sc": 8.7, "Hf": 10.5, "Ti": 8.2, "N": 12.8}}, "ground_state": {"method": "r²SCAN", "program": "our DFT code", "energy_above_hull_meV_per_atom": 27, "magnetic_order": "none"}, "run_times": {"this_property": ["Our DFT code, r²SCAN single point with Bader charges (8 atoms, 960 k-points): 10 s on 16 vCPUs (AMD EPYC)."]}}